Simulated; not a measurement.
{"formula": "Sc8Co2Ag", "space_group": "Imm2", "property": "magnetic ground state among collinear orders", "method": {"name": "r²SCAN", "program": "dft", "known_error": "On metals of V to Ni other than oxides and halides in our tests, it told rightly whether a magnet has a net moment or is an antiferromagnet in 82 of 96, made strong magnets' net moments 14% too large on average, and gave moments to 13 of 22 that have no magnetic order. Its competing phases and elements may have used any of our builds. Put on one zero, their energies agreed within 0.13 meV per atom in nine of ten, but about one magnetic run in fifty ended in another state."}, "notes": ["The moments are spins alone, and a site's is that within a sphere whose radius is about 0.4 of its atom's shortest bond.", "A label such as Sc1 counts that element's sites, in the structure's order.", "r²SCAN puts the magnetic metals Cr, Fe and Co too low in energy beside many of their compounds, so one that has been made can seem unstable, most of all where that element is among its competing phases.", "Plain r²SCAN's moments in the antiferromagnetic metals that we tested were about right where the measured ones are large, but 1 to 2 μB too high where those are about 2 μB or less. Plain r²SCAN also gives moments, small or large, to many metals that have no magnetic order."], "caution": "Some of these results are doubtful; see the notes after them.", "values": {"magnetic_order": "antiferromagnetic", "kind_of_order_is_decided_in_this_method": true, "net_moment_μB_per_formula_unit": 0.0, "site_moments_μB": {"Sc1": [0.06, -0.06], "Sc2": [0.1, -0.1], "Sc4": [0.06, -0.06], "Sc5": [0.05, -0.05], "Co": [1.05, -1.05]}, "list_of_orders": [{"order": "the ground state's order (spins opposed in all of the Co–Co pairs at 4.59 Å, none at 4.82 Å and none at 4.97 Å)", "energy_meV_per_magnetic_atom": -21}, {"order": "spins opposed in all of the Co–Co pairs at 4.59 Å, none at 4.82 Å and all at 4.97 Å", "energy_meV_per_magnetic_atom": -18.7}, {"order": "spins opposed in half of the Co–Co pairs at 4.59 Å, none at 4.82 Å and none at 4.97 Å", "energy_meV_per_magnetic_atom": -9.5}, {"order": "spins opposed in half of the Co–Co pairs at 4.59 Å, none at 4.82 Å and all at 4.97 Å", "energy_meV_per_magnetic_atom": -9.4}, {"order": "parallel spins on Co", "energy_meV_per_magnetic_atom": 0}]}, "structure": {"cell": {"a": 4.819, "b": 14.584, "c": 6.339}, "sites": [["Sc", "2a", 0, 0, 0], ["Sc", "2b", 0, 0.5, 0.2179], ["Sc", "4d", 0, 0.1629, 0.6231], ["Sc", "4d", 0, 0.2105, 0.089], ["Sc", "4d", 0, 0.3879, 0.7689], ["Co", "4d", 0, 0.3291, 0.3931], ["Ag", "2a", 0, 0, 0.4209]], "relaxed_in": "r²SCAN", "starting_structure": "a calculated one from the Alexandria database"}, "ground_state": {"method": "r²SCAN", "program": "dft", "energy_above_hull_meV_per_atom": 30}, "notes_on_the_results": {"notes": ["By their coarse meshes of k-points, the list's energies can be several meV off.", "Spins are opposed in all of the Co–Co pairs at 4.60 Å and in none at 4.82 Å. The spins form alternating (001) layers, 3.2 Å apart.", "This is the lowest state found from 11 collinear starts. The list's distances and energies, per Co, are from rougher runs with fewer k-points, on the structure relaxed from parallel spins. With the two compared states relaxed and with the full k-points, this state lies 22 meV per Co below the state whose large Co spins are parallel. The list leaves out further states, from −5.6 up."]}}